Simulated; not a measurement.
{"material": "amorphous Si₇₆H₂₄ at 2.129 g/cm³", "family": "covalent amorphous films", "design": {"base": "Si", "second": "H", "second_percent": 24, "third": null, "third_percent": 0, "fourth": null, "fourth_percent": 0, "packing": 96}, "nominal_atomic_percent": {"H": 24.0, "Si": 76.0}, "method": "One cell of this glass, which learned potentials quenched from the melt and DFT then relaxed. One cell's values scatter about the glass's. Springs hindered gas molecules from forming while it was hot, and where there is Si they also hinder any O from bonding to C or H. The density is an input. So fast a quench leaves far more dangling bonds than a real film has, and the composition may really crystallise or unmix. VASP then calculated the cells in r²SCAN+rVV10 at one k-point, without spin. A cell counts as relaxed if no force is over 0.15 eV/Å. A learned potential proposes how the ions follow a strain or a field, and directions in which it slides are pinned. That can leave one cell's modulus a fifth too high. The moduli are Voigt's averages, an upper bound. Neighbours are counted within 0.4 Å of the sum of their covalent radii but not across four-membered rings, and their means are over the atoms other than hydrogen. The mean bond length averages each kind of bond's median, and leaves out bonds to hydrogen. The formation energy is from the elements' crystals and molecules, whose runs had their own cutoff and k-meshes, with no correction. The electrons' responses are plain r²SCAN's. The spectrum is of independent electrons on a finer mesh, with the empty bands raised by HSE06's shift. The index is at 633 nm, from ε∞ in a finite field, with that spectrum's dispersion. A defect's absorption can pull a cell's index below √ε∞.", "check_against_measurements": {"summary": "Against measurements on deposited films, at their measured densities, this method's mean error, and its root-mean-square error in a change, were: Young's modulus 15% high and 31% (9 cases, and 4 with no value); index 31% high and 76% (10 cases, and 7 with no value); dielectric constant κ 4% low and 23% (13 cases, and 1 with no value). Over amorphous materials of all sorts, they were 1% high and 2% for 50 bond lengths, and 1% high and 13% for 53 coordination numbers. The index did no better than predicting no change. No formation energy or thermal conductivity was compared.", "properties": {"Young's modulus": {"bar": "missed, with an error in a change of 31%, against a bar of 22% and 143% for predicting no change", "least_change_taken_as_resolved": "37%"}, "dielectric constant κ": {"bar": "missed, with an error in a change of 23%, against a bar of 15% and 40% for predicting no change", "least_change_taken_as_resolved": "27%"}, "mean bond length": {"bar": "missed, with an error in a change of 2.7% among films, against a bar of 2% and 22% for predicting no change", "least_change_taken_as_resolved": "4%"}, "mean coordination number": {"bar": "missed, with an error in a change of 13% (15% among films), against a bar of 10% and 69% for predicting no change", "least_change_taken_as_resolved": "17%"}}, "failed": {"refractive index": "an error in a change of 76%, against a bar of 3.5% and 18% for predicting no change"}}, "atoms_in_the_cell": {"H": 30, "Si": 93}, "density_g_per_cm3": 2.129, "youngs_modulus_gpa": 91.072, "mean_coordination": 3.989, "mean_bond_length_angstrom": 2.359, "formation_energy_ev_per_atom": 0.226, "pressure_gpa": 0.511, "bulk_modulus_gpa": 59.369, "shear_modulus_gpa": 36.594, "failures": [], "structure_from_the_learned_potential": {"cubic_cell_side_angstrom": 12.726, "positions_angstrom": {"H": [[2.733, 11.501, 4.017], [7.896, 4.347, 2.204], [5.208, 0.623, 2.606], [2.801, 9.535, 5.669], [1.257, 7.117, 5.794], [7.982, 5.653, 5.088], [7.096, 3.556, 4.138], [5.468, 3.365, 2.236], [3.9, 6.833, 5.52], [6.578, 6.689, 1.415], [4.682, 1.723, 4.089], [8.106, 5.606, 0.184], [2.075, 5.955, 3.255], [9.719, 0.894, 0.842], [10.205, 9.863, 12.248], [9.475, 10.004, 1.922], [2.448, 1.854, 3.503], [6.332, 5.594, 3.395], [5.712, 0.427, 11.286], [11.57, 1.719, 2.56], [1.126, 3.138, 1.972], [5.095, 9.15, 4.613], [3.709, 7.472, 2.494], [11.163, 2.701, 0.444], [7.815, 0.724, 2.173], [7.62, 10.866, 1.231], [9.452, 2.854, 2.695], [4.126, 4.892, 3.468], [0.735, 0.14, 3.622], [10.566, 2.094, 4.576]], "Si": [[6.528, 1.192, 8.8], [8.164, 12.244, 8.165], [0.658, 2.986, 5.15], [7.691, 2.964, 5.364], [0.871, 6.889, 10.772], [7.7, 2.8, 10.12], [2.868, 0.901, 0.625], [5.993, 9.832, 3.625], [4.616, 10.405, 1.883], [11.749, 8.395, 10.443], [9.618, 7.106, 2.889], [3.473, 9.117, 11.134], [11.963, 12.445, 9.565], [1.512, 11.822, 1.091], [10.577, 4.924, 10.968], [12.461, 9.756, 6.967], [11.066, 6.477, 4.65], [4.123, 7.102, 9.732], [9.728, 11.152, 11.673], [7.814, 8.329, 3.824], [4.733, 4.751, 9.421], [11.94, 11.532, 1.443], [12.24, 4.633, 3.683], [8.364, 12.627, 3.291], [6.497, 9.867, 11.334], [12.384, 5.451, 1.37], [7.513, 7.028, 9.024], [4.68, 3.598, 11.507], [5.158, 6.389, 6.188], [2.868, 12.695, 5.998], [8.702, 4.191, 7.027], [6.813, 6.385, 4.547], [10.76, 9.161, 8.483], [11.708, 1.433, 11.126], [4.18, 4.11, 2.213], [7.584, 7.719, 11.249], [10.752, 0.175, 0.042], [1.488, 6.155, 6.917], [3.997, 5.298, 0.197], [4.924, 0.732, 5.163], [0.952, 8.921, 3.052], [1.732, 6.188, 0.245], [3.142, 1.832, 11.249], [7.144, 10.846, 6.657], [0.338, 10.476, 10.289], [2.891, 1.086, 8.025], [11.016, 7.408, 1.05], [12.208, 8.583, 4.887], [4.797, 10.724, 9.897], [8.362, 4.286, 0.801], [4.72, 4.134, 6.813], [10.167, 2.535, 7.799], [10.84, 2.846, 3.187], [1.496, 10.046, 12.237], [12.509, 9.275, 1.029], [7.163, 4.705, 8.824], [9.914, 0.419, 6.908], [9.195, 7.776, 7.574], [2.471, 2.54, 2.188], [8.629, 9.236, 5.832], [3.093, 10.474, 6.795], [5.538, 7.758, 8.042], [6.57, 11.849, 4.637], [5.97, 2.149, 6.683], [4.362, 0.376, 9.697], [5.849, 6.887, 0.131], [10.557, 10.241, 4.84], [2.924, 3.451, 8.402], [12.3, 5.221, 7.849], [11.751, 11.869, 6.101], [1.557, 9.685, 8.398], [6.486, 0.627, 12.562], [10.702, 4.12, 0.395], [5.201, 10.03, 7.688], [6.856, 2.909, 12.255], [0.957, 2.655, 10.508], [2.458, 4.155, 6.21], [4.873, 12.679, 1.333], [7.663, 11.393, 12.564], [2.259, 7.139, 2.363], [4.963, 9.002, 0.129], [10.025, 2.78, 10.093], [0.645, 1.372, 8.553], [0.747, 0.551, 5.051], [2.075, 7.426, 8.811], [10.292, 5.904, 6.794], [9.986, 7.241, 11.617], [2.501, 10.649, 2.814], [10.041, 11.076, 2.784], [9.163, 1.281, 4.918], [12.319, 3.009, 7.189], [9.922, 11.224, 9.362], [0.001, 4.859, 10.132]]}}, "structure_relaxed_by_dft": {"cubic_cell_side_angstrom": 12.726, "positions_angstrom": {"H": [[2.809, 11.478, 4.051], [7.823, 4.291, 2.221], [5.248, 0.553, 2.601], [2.752, 9.508, 5.682], [1.231, 7.15, 5.786], [7.945, 5.736, 5.268], [7.082, 3.555, 4.13], [5.502, 3.339, 2.19], [3.88, 6.945, 5.521], [6.583, 6.65, 1.46], [4.658, 1.737, 4.044], [8.034, 5.544, 0.143], [2.099, 5.917, 3.254], [9.728, 0.859, 0.858], [10.202, 9.851, 12.216], [9.498, 10.039, 1.898], [2.377, 1.891, 3.491], [6.387, 5.558, 3.46], [5.731, 0.397, 11.257], [11.5, 1.713, 2.592], [1.177, 3.189, 1.859], [5.139, 9.155, 4.646], [3.731, 7.489, 2.496], [11.096, 2.675, 0.447], [7.837, 0.812, 2.17], [7.686, 10.891, 1.208], [9.403, 2.935, 2.79], [4.187, 4.876, 3.505], [0.673, 0.166, 3.576], [10.569, 2.128, 4.669]], "Si": [[6.51, 1.211, 8.788], [8.157, 12.256, 8.148], [0.657, 2.992, 5.16], [7.668, 2.968, 5.365], [0.858, 6.888, 10.779], [7.693, 2.804, 10.118], [2.887, 0.895, 0.625], [6.03, 9.813, 3.631], [4.626, 10.367, 1.894], [11.747, 8.394, 10.445], [9.506, 6.861, 2.828], [3.47, 9.1, 11.135], [11.967, 12.442, 9.533], [1.545, 11.826, 1.139], [10.56, 4.917, 10.977], [12.5, 9.753, 6.982], [11.054, 6.497, 4.613], [4.126, 7.09, 9.69], [9.762, 11.157, 11.649], [7.867, 8.331, 3.8], [4.737, 4.701, 9.411], [11.975, 11.517, 1.448], [12.251, 4.637, 3.693], [8.391, 12.664, 3.249], [6.477, 9.852, 11.36], [12.37, 5.42, 1.369], [7.541, 7.028, 9.034], [4.695, 3.594, 11.523], [5.125, 6.441, 6.178], [2.846, 12.69, 5.992], [8.69, 4.192, 7.019], [6.821, 6.43, 4.58], [10.775, 9.154, 8.471], [11.695, 1.417, 11.114], [4.222, 4.11, 2.234], [7.588, 7.711, 11.27], [10.776, 0.163, 0.052], [1.46, 6.165, 6.891], [4.004, 5.291, 0.217], [4.898, 0.743, 5.125], [0.955, 8.918, 3.077], [1.727, 6.206, 0.26], [3.142, 1.842, 11.245], [7.158, 10.872, 6.614], [0.338, 10.485, 10.31], [2.895, 1.112, 8.006], [11.009, 7.399, 1.099], [12.203, 8.59, 4.908], [4.797, 10.714, 9.882], [8.336, 4.267, 0.832], [4.679, 4.161, 6.691], [10.17, 2.544, 7.8], [10.804, 2.853, 3.247], [1.491, 10.04, 12.25], [12.516, 9.243, 1.035], [7.164, 4.71, 8.822], [9.921, 0.427, 6.907], [9.202, 7.776, 7.561], [2.493, 2.558, 2.167], [8.628, 9.239, 5.822], [3.093, 10.464, 6.789], [5.569, 7.781, 8.041], [6.574, 11.879, 4.593], [5.929, 2.161, 6.669], [4.345, 0.368, 9.678], [5.86, 6.875, 0.171], [10.549, 10.256, 4.854], [2.928, 3.496, 8.351], [12.285, 5.234, 7.867], [11.766, 11.869, 6.127], [1.592, 9.684, 8.434], [6.487, 0.6, 12.539], [10.668, 4.103, 0.408], [5.225, 10.049, 7.657], [6.866, 2.875, 12.266], [0.94, 2.665, 10.548], [2.464, 4.198, 6.117], [4.884, 12.639, 1.317], [7.688, 11.386, 12.525], [2.278, 7.134, 2.394], [4.944, 8.973, 0.133], [10.016, 2.779, 10.092], [0.653, 1.401, 8.562], [0.737, 0.551, 5.021], [2.062, 7.396, 8.8], [10.298, 5.902, 6.765], [9.993, 7.235, 11.641], [2.527, 10.641, 2.848], [10.067, 11.092, 2.784], [9.145, 1.289, 4.92], [12.32, 3.03, 7.197], [9.926, 11.226, 9.337], [12.719, 4.851, 10.153]]}}, "run_times": ["melt and quenches on learned NEPs in LAMMPS, and an anneal on PET-MAD-S 1.6, 6 runs (117 to 123 atoms): 2,777 to 6,977 s each on 4 vCPUs (AMD EPYC, Intel Xeon).", "r²SCAN+rVV10 relaxation in VASP, 6 runs (117 to 123 atoms): 360 to 848 s each on 16 vCPUs (AMD EPYC, Intel Xeon).", "r²SCAN response to a field in VASP, 3 runs (117 atoms): 758 to 1,471 s each on 16 vCPUs (AMD EPYC).", "r²SCAN+rVV10 force constants in VASP, 3 runs (117 atoms): 397 to 498 s each on 16 vCPUs (AMD EPYC).", "r²SCAN+rVV10 elastic constants in VASP, 6 runs (117 to 123 atoms): 629 to 1,508 s each on 16 vCPUs (AMD EPYC, Intel Xeon).", "HSE06 levels in VASP, 4 runs (117 atoms): 71 to 104 s each on 16 vCPUs (AMD EPYC).", "r²SCAN optical spectrum in VASP, 4 runs (117 atoms): 164 to 362 s each on 16 vCPUs (AMD EPYC, Intel Xeon).", "r²SCAN response to a field in VASP, with no result: 73 s on 16 vCPUs (AMD EPYC)."]}